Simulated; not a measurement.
{"formula": "Cd4TeSe3", "space_group": "Pmm2", "property": "quasiparticle band gap", "method": {"name": "G₀W₀ from r²SCAN, without phonons or spin–orbit coupling, but for the values that name the coupling", "program": "dft", "known_error": "In our tests on 16 semiconductors with heavy atoms, none an oxide, G₀W₀ from r²SCAN missed the measured band gap by 0.2 eV on average without spin–orbit coupling, and by 0.13 with it."}, "notes": ["For the gap with spin–orbit coupling, each band edge is moved as the coupling moves it in r²SCAN.", "The DFT code gives the quasiparticle levels, and our own scripts extrapolate them in plane waves and k-points and interpolate them onto a denser mesh of k-points.", "Coordinates of k are in the reciprocal axes of the conventional cell."], "caution": "Some of these results are doubtful; see the notes after them.", "values": {"band_gap_eV": 1.5, "gap_type": "direct, or nearly so", "valence_top_at": "Γ", "conduction_bottom_at": "Γ", "least_direct_gap_eV": 1.5, "numerical_error_eV": 0.07, "quasiparticle_weight_at_valence_top": 0.76, "quasiparticle_weight_at_conduction_bottom": 0.79, "gap_between_the_same_states_in_r²SCAN_eV": 0.88, "gap_between_the_same_states_with_bare_exchange_eV": 6.2, "band_gap_with_spin_orbit_eV": 1.37, "gap_type_with_spin_orbit": "direct", "least_direct_gap_with_spin_orbit_eV": 1.37}, "structure": {"cell": {"a": 4.391, "b": 8.786, "c": 6.187}, "sites": [["Cd", "1a", 0, 0, 0], ["Cd", "1b", 0, 0.5, 0.038], ["Cd", "2h", 0.5, 0.2616, 0.5377], ["Te", "1c", 0.5, 0, 0.2792], ["Se", "1d", 0.5, 0.5, 0.278], ["Se", "2g", 0, 0.2585, 0.7789]], "relaxed_in": "r²SCAN+rVV10", "starting_structure": "a calculated one from the Materials Project"}, "ground_state": {"method": "r²SCAN+rVV10", "program": "dft", "energy_above_hull_meV_per_atom": 8, "band_gap_eV": 0.83, "band_gap_with_spin_orbit_eV": 0.71, "magnetic_order": "none"}, "notes_on_the_results": {"notes": ["G₀W₀ starts from r²SCAN without rVV10, whose gap on this structure is 0.88 eV.", "Other k-points, in another valley or along a flat band, lie so near an edge in energy that whether the gap is direct is too close to tell. Taken at face value, the valence band is 0.03 eV lower at the zone-boundary point k = (0, 0.5, 0) than at Γ.", "On 64 k-points, with the screening and the empty bands cut off at 100 eV, G₀W₀'s gap is an unconverged 1.38 eV. Extrapolating the mesh, from 40 and 64 points, changes that by +0.05 eV. Extrapolating the basis, by runs with harder PAW files and cutoffs of up to 260 eV on a coarser mesh, and by a remainder that is fitted to higher cutoffs in small cells, changes it by +0.06 eV. The numerical error is about ±0.07 eV, mostly from the basis."]}, "run_times": {"this_property": ["G₀W₀@r²SCAN quasiparticle energies with their ground state, 3 runs (8 atoms): from 35 s (40 k-points, 614 bands, 100 eV screening cutoff) to 43 s (64 k-points, 614 bands, 100 eV screening cutoff) on 16 vCPUs (AMD EPYC), summing to 1.9 min.", "G₀W₀@r²SCAN quasiparticle energies with their ground state, 3 runs (8 atoms, 2 k-points): from 5 s (614 bands, 100 eV screening cutoff) to 15 s (1,221 bands, 165 eV screening cutoff) on 4 vCPUs (AMD EPYC), summing to 29 s.", "r²SCAN+rVV10 single point with band energies (8 atoms, 96 k-points, bands at 25 k-points): 21 s on 4 vCPUs (Intel Xeon 6975P-C).", "r²SCAN single point, 2 runs (8 atoms): 9 s (54 k-points) and 18 s (144 k-points) on 4 vCPUs (Intel Xeon 6975P-C).", "r²SCAN single point with band energies, 2 runs (8 atoms, 96 k-points): 12 s (bands at 4 k-points) and 19 s (bands at 126 k-points) on 4 vCPUs.", "r²SCAN+SOC single point with band energies (8 atoms, 72 k-points, with a search for the band edges over many further k-points): 66 s on 4 vCPUs (Intel Xeon).", "Together these used 42 vCPU-minutes."]}}